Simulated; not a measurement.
{"material": "amorphous SiO₂/largely crystalline HfO₂ with an oxide layer of Sr, at 3.6×10¹⁴ cations/cm²", "family": "thinner and thicker dipole layers between amorphous silica and largely crystalline hafnia", "design": {"dopant": "Sr", "codopant": null, "share": 50, "cations": 4}, "added_cations_1e14_per_cm2": {"Sr": 3.63}, "method": "Learned potentials made this structure. NEP89 quenched the two films, and PET-MAD relaxed them, and then, with every mass set to 25 u, melted the middle of the stack at 5000 K, held it at 3200 K for 4.5 ps, cooled it to 1400 K in 9 ps and then to 100 K, and relaxed it. r²SCAN at 500 eV (PAW, Γ point, dipole correction) then relaxed it for up to 12 steps, towards 0.12 eV/Å. Atoms tagged 0 stayed where the potentials put them, and those tagged 2 moved as one body. The undoped stacks' and crystalline oxides' values were calculated beforehand in the DFT code, with the same PAW files. A threshold shift is the vacuum step of a blank, which is the same stack with a layer of HfO₂, less this stack's. The blank's layer has as many cations as this one. What HSE06 adds to the blank is taken from a blank with eight. No cell was tested for whether bonds still join the silica to the hafnia.", "check_against_measurements": "At this dose the method failed its check. With La, Al and Y, mean shifts from the blank were 0.165 V off, where predicting no shift gives 0.166, though the three came out in the measured order. From the stack with no layer, which wasn't the check's zero, they were 0.05 V off. The measured values were interpolated or scaled from other doses, and the other elements and quantities are unchecked at this one. Measured with Sr alone, in other stacks: the most negative of five caps of unknown dose (Kirsch et al., Applied Physics Letters, 2008), whose shifts were 0.25 to 0.6 V in size (Sivasubramani et al., VLSI Symposium 2007).", "limits": "There is no silicon channel, gate metal or fixed charge, and the layer was put at the interface by hand. The potentials have no explicit long-range electrostatics. PET-MAD's energies favour large dipoles more than r²SCAN's do, so it probably exaggerates differences between layers. The slab's free faces can set its gap. The melt's height is fixed by an assumed volume for each oxide, which the added thickness mostly repeats.", "note": "This is one small glass. Its step scatters from glass to glass by 0.6 to 1.2 V, depending on the layer, so only the mean of many is a prediction. A state's shares are as the DFT code divides it among the atoms, and another division would give other shares.", "zero_of_the_shifts": "The blank only adds HfO₂ to HfO₂, which should shift nothing, yet its vacuum step lies 0.21 ± 0.05 V from that of the stack with no layer, for an unknown cause. So the zero of these shifts is unsure by about that much, and those from the blank were mostly more negative than the measured ones.", "threshold_shift_of_all_cells_V": {"mean": -0.639, "standard_error": 0.076, "cells": 128, "mean_from_the_stack_with_no_layer": -0.425}, "r2SCAN": {"vacuum_step_hafnia_less_silica_eV": -1.037, "slab_gap_eV": 3.905, "highest_filled_state_shares": {"O": 0.94, "Si": 0.04, "Hf": 0.0, "Sr": 0.02}, "lowest_empty_state_shares": {"O": 0.39, "Si": 0.0, "Hf": 0.61, "Sr": 0.0}, "threshold_shift_V": -0.334, "largest_force_left_eV_per_angstrom": 0.114, "dopants": {"Sr": {"effective_coordination_number": 5.23, "oxygen_bond_angstrom": 2.506, "share_of_its_oxygens_on_Si": 0.48, "share_of_its_oxygens_on_Hf": 0.67}}, "Si_O_Si_bridges": 44, "oxygens_on_one_Si": 8, "O_O_bonds": 0}, "structure_from_the_learned_potentials": {"cell_angstrom": [10.5, 10.5, 28.0], "elements": "O O O O O O O O O Si O O Si Si O Si Si Si O O O O O O O Si O O O O O Si O O O O O O O O O O Si Si Si O Si O O O Si O O O Si Si O O Si Si Si O Si O Si Si O O Si O Si Si O Hf O O O O O O O Hf Hf O O O Hf Hf O Hf O O O Hf Hf O Hf O O O Hf O O O O O O Hf O O O O Hf O O Hf O Hf Hf O O O O Hf O Hf O O O O O Hf O Hf Hf O Hf Hf O Hf O Hf O O O Sr O Sr Sr Sr O O", "tags": "10010001001010111010110111011000110111100011001000000010111011111011000022212112122111212112221111111212121121222111112212211211122222122122212211111111", "positions_angstrom": [[2.235, 4.887, 12.645], [7.977, 2.748, 6.999], [0.426, 9.484, 7.582], [4.858, 8.462, 10.772], [2.584, 2.646, 5.872], [4.185, 0.449, 6.333], [9.515, 9.741, 5.395], [1.588, 5.449, 9.999], [2.039, 4.202, 7.898], [7.746, 1.691, 8.195], [3.292, 9.036, 12.977], [6.371, 1.012, 7.738], [2.235, 0.987, 9.624], [0.568, 9.525, 5.955], [5.478, 4.53, 13.728], [5.174, 4.625, 9.625], [10.332, 7.075, 14.35], [9.56, 9.828, 8.369], [5.556, 0.45, 10.379], [1.297, 8.131, 5.458], [8.503, 6.195, 10.289], [3.159, 10.156, 9.841], [8.597, 4.931, 5.758], [0.847, 9.192, 11.759], [7.416, 2.155, 9.77], [1.624, 5.88, 11.578], [0.085, 3.268, 6.37], [7.508, 5.571, 12.501], [5.266, 5.192, 11.129], [8.351, 9.051, 7.614], [9.152, 0.88, 8.199], [5.559, 10.349, 6.991], [4.521, 3.153, 17.535], [9.178, 7.254, 13.166], [2.138, 6.81, 7.633], [10.453, 5.678, 11.783], [9.458, 9.278, 9.9], [5.77, 2.407, 12.137], [0.23, 5.57, 14.94], [9.245, 4.48, 8.342], [2.243, 1.184, 8.024], [7.773, 6.522, 7.709], [8.904, 6.218, 11.902], [4.01, 7.88, 12.025], [9.147, 3.828, 6.833], [1.614, 5.299, 5.575], [5.053, 2.924, 13.564], [8.038, 7.598, 5.372], [1.598, 0.23, 5.622], [6.657, 4.666, 8.968], [1.607, 3.85, 6.38], [4.051, 5.562, 8.892], [10.165, 6.702, 6.738], [6.602, 9.758, 5.851], [5.916, 2.011, 10.536], [1.216, 6.734, 6.298], [9.937, 8.014, 15.605], [5.098, 7.001, 12.899], [4.702, 9.719, 9.751], [2.69, 1.112, 6.455], [5.874, 5.594, 12.551], [2.7, 7.109, 11.458], [10.32, 10.17, 10.973], [2.389, 2.257, 10.527], [1.626, 8.991, 13.158], [8.066, 5.465, 8.889], [4.934, 3.023, 9.709], [9.529, 0.68, 11.888], [8.619, 6.443, 6.336], [5.19, 9.317, 8.223], [2.451, 5.576, 8.646], [8.099, 9.102, 6.002], [5.564, 3.888, 20.811], [4.094, 7.388, 22.198], [2.798, 2.141, 22.573], [1.604, 5.612, 18.938], [5.241, 9.138, 22.624], [7.038, 5.574, 18.971], [9.493, 2.054, 18.777], [8.094, 3.889, 20.621], [10.033, 3.772, 17.095], [6.68, 5.638, 21.101], [1.43, 2.141, 21.098], [4.256, 9.109, 18.948], [3.44, 2.801, 13.765], [4.274, 7.847, 16.776], [1.431, 9.14, 21.096], [1.541, 3.814, 14.213], [10.492, 2.138, 22.625], [3.04, 0.209, 18.556], [4.173, 5.749, 18.505], [2.799, 9.142, 22.57], [2.798, 5.644, 22.572], [4.094, 0.388, 22.201], [8.377, 3.886, 18.418], [6.941, 2.06, 18.87], [3.09, 4.1, 18.479], [7.243, 3.685, 16.801], [0.123, 3.109, 13.194], [2.13, 4.336, 16.68], [5.653, 9.164, 17.424], [2.844, 7.39, 20.613], [1.806, 0.179, 16.989], [5.239, 5.637, 22.623], [1.178, 2.181, 15.409], [8.048, 5.641, 22.577], [9.78, 0.464, 16.795], [6.025, 2.067, 16.887], [0.314, 3.89, 20.811], [6.954, 7.634, 16.935], [0.315, 7.39, 20.81], [10.492, 9.14, 22.624], [9.345, 7.389, 22.203], [1.196, 10.044, 14.266], [1.969, 2.143, 18.82], [8.081, 7.329, 18.522], [9.412, 5.892, 18.157], [0.403, 9.144, 17.033], [4.093, 3.887, 22.201], [8.094, 0.389, 20.619], [9.439, 8.968, 18.384], [8.05, 2.141, 22.578], [8.095, 7.388, 20.619], [0.526, 2.022, 17.288], [1.549, 7.414, 17.022], [6.681, 2.14, 21.103], [6.948, 9.185, 19.028], [7.062, 0.24, 16.897], [1.669, 9.153, 18.94], [2.844, 0.39, 20.615], [5.566, 0.39, 20.811], [9.347, 0.388, 22.202], [0.315, 0.389, 20.807], [1.429, 5.641, 21.097], [3.083, 7.432, 18.417], [5.241, 2.138, 22.628], [6.682, 9.139, 21.101], [8.368, 0.369, 18.459], [5.568, 7.388, 20.81], [9.344, 3.889, 22.205], [8.05, 9.142, 22.576], [0.576, 5.582, 17.057], [2.841, 3.89, 20.617], [10.491, 5.64, 22.626], [5.661, 2.087, 14.832], [3.185, 0.687, 14.972], [4.511, 0.45, 17.128], [0.15, 2.942, 10.83], [9.75, 1.081, 14.182], [5.613, 5.636, 16.552], [0.675, 0.536, 9.886], [1.25, 7.489, 13.657]]}, "structure_after_r2SCAN": {"cell_angstrom": [10.5, 10.5, 28.0], "elements": "O O O O O O O O O Si O O Si Si O Si Si Si O O O O O O O Si O O O O O Si O O O O O O O O O O Si Si Si O Si O O O Si O O O Si Si O O Si Si Si O Si O Si Si O O Si O Si Si O Hf O O O O O O O Hf Hf O O O Hf Hf O Hf O O O Hf Hf O Hf O O O Hf O O O O O O Hf O O O O Hf O O Hf O Hf Hf O O O O Hf O Hf O O O O O Hf O Hf Hf O Hf Hf O Hf O Hf O O O Sr O Sr Sr Sr O O", "tags": "10010001001010111010110111011000110111100011001000000010111011111011000022212112122111212112221111111212121121222111112212211211122222122122212211111111", "positions_angstrom": [[2.35, 4.755, 12.488], [7.977, 2.748, 6.999], [0.426, 9.484, 7.582], [4.96, 8.464, 10.77], [2.584, 2.646, 5.872], [4.185, 0.449, 6.333], [9.515, 9.741, 5.395], [1.56, 5.484, 9.978], [2.039, 4.202, 7.898], [7.746, 1.691, 8.195], [3.345, 8.88, 12.959], [6.371, 1.012, 7.738], [2.264, 0.927, 9.622], [0.568, 9.525, 5.955], [5.571, 4.443, 13.701], [5.165, 4.599, 9.591], [10.435, 6.742, 14.165], [9.56, 9.828, 8.369], [5.55, 0.454, 10.338], [1.297, 8.131, 5.458], [8.52, 6.217, 10.259], [3.159, 10.074, 9.822], [8.597, 4.931, 5.758], [0.925, 9.246, 11.782], [7.441, 2.167, 9.738], [1.672, 5.862, 11.589], [0.085, 3.268, 6.37], [7.56, 5.394, 12.413], [5.256, 5.11, 11.113], [8.351, 9.051, 7.614], [9.152, 0.88, 8.199], [5.559, 10.349, 6.991], [4.898, 2.952, 17.178], [9.202, 7.093, 13.123], [2.138, 6.81, 7.633], [10.465, 5.506, 11.738], [9.517, 9.23, 9.881], [5.924, 2.447, 11.996], [0.424, 5.26, 14.654], [9.245, 4.48, 8.342], [2.243, 1.184, 8.024], [7.773, 6.522, 7.709], [8.938, 6.084, 11.843], [4.123, 7.781, 11.969], [9.147, 3.828, 6.833], [1.614, 5.299, 5.575], [5.23, 2.829, 13.436], [8.038, 7.598, 5.372], [1.598, 0.23, 5.622], [6.657, 4.666, 8.968], [1.607, 3.85, 6.38], [4.051, 5.562, 8.892], [10.165, 6.702, 6.738], [6.602, 9.758, 5.851], [5.936, 2.01, 10.434], [1.216, 6.734, 6.298], [10.198, 7.51, 15.553], [5.228, 6.933, 12.849], [4.719, 9.7, 9.745], [2.69, 1.112, 6.455], [5.936, 5.493, 12.5], [2.852, 7.012, 11.349], [10.333, 10.144, 10.969], [2.497, 2.167, 10.545], [1.684, 8.765, 13.103], [8.066, 5.465, 8.889], [4.932, 2.994, 9.6], [9.449, 0.558, 11.88], [8.619, 6.443, 6.336], [5.19, 9.317, 8.223], [2.451, 5.576, 8.646], [8.099, 9.102, 6.002], [5.989, 3.647, 20.427], [4.52, 7.147, 21.814], [3.224, 1.9, 22.189], [1.997, 5.4, 18.556], [5.666, 8.897, 22.24], [7.433, 5.34, 18.571], [9.872, 1.815, 18.45], [8.519, 3.648, 20.237], [10.451, 3.552, 16.792], [7.106, 5.397, 20.718], [1.855, 1.9, 20.714], [4.695, 8.869, 18.562], [3.64, 2.63, 13.583], [4.689, 7.621, 16.384], [1.856, 8.899, 20.712], [1.759, 3.588, 14.034], [10.917, 1.897, 22.241], [3.473, -0.028, 18.202], [4.55, 5.511, 18.132], [3.225, 8.902, 22.187], [3.223, 5.403, 22.188], [4.519, 0.147, 21.817], [8.788, 3.665, 18.065], [7.312, 1.801, 18.515], [3.44, 3.881, 18.084], [7.683, 3.397, 16.425], [0.281, 2.926, 13.044], [2.454, 4.133, 16.27], [6.069, 8.928, 17.02], [3.27, 7.149, 20.23], [2.214, 0.001, 16.686], [5.664, 5.396, 22.24], [1.451, 1.868, 15.095], [8.474, 5.4, 22.194], [10.166, 0.232, 16.498], [6.401, 1.833, 16.59], [0.739, 3.65, 20.428], [7.369, 7.4, 16.558], [0.74, 7.149, 20.427], [10.918, 8.899, 22.24], [9.77, 7.148, 21.82], [1.257, 9.533, 14.43], [2.386, 1.926, 18.48], [8.514, 7.12, 18.135], [9.82, 5.626, 17.91], [0.84, 8.933, 16.625], [4.518, 3.646, 21.818], [8.52, 0.149, 20.235], [9.86, 8.734, 18.016], [8.476, 1.901, 22.195], [8.521, 7.148, 20.236], [0.904, 1.785, 17.009], [1.999, 7.202, 16.619], [7.107, 1.899, 20.72], [7.36, 8.953, 18.635], [7.475, 0.018, 16.49], [2.103, 8.912, 18.55], [3.269, 0.149, 20.231], [5.991, 0.149, 20.428], [9.772, 0.147, 21.818], [0.741, 0.149, 20.424], [1.855, 5.4, 20.714], [3.511, 7.212, 18.027], [5.666, 1.898, 22.244], [7.107, 8.898, 20.717], [8.77, 0.106, 18.088], [5.993, 7.148, 20.426], [9.769, 3.648, 21.821], [8.475, 8.901, 22.192], [0.921, 5.433, 16.741], [3.267, 3.649, 20.233], [10.917, 5.399, 22.242], [5.926, 1.906, 14.57], [3.456, 0.452, 14.66], [4.911, 0.225, 16.757], [0.285, 2.995, 10.727], [9.745, 1.075, 14.108], [6.044, 5.382, 16.258], [0.689, 0.54, 9.906], [1.273, 7.183, 13.271]]}, "run_times": ["melt and quench of 2 cells with the learned potential PET-MAD, 64 runs (152 atoms): 2,214 to 6,472 s each on 4 vCPUs (AMD EPYC, Intel Xeon).", "r²SCAN relaxation, 128 runs (152 atoms): 79 to 532 s each on 16 vCPUs (AMD EPYC, Intel Xeon).", "HSE06 single point, 4 runs (152 atoms): 392 to 471 s each on 16 vCPUs (AMD EPYC)."]}